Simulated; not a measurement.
{"material": "amorphous Bi₆₅Ta₂₂W₁₃ oxide", "nominal_atomic_percent": {"Bi": 22.3, "O": 65.69, "Ta": 7.55, "W": 4.46}, "how_its_cells_were_made": "The learned potential PET-MAD-S 1.6 cooled 6 melts of about 100 atoms (starting temperature 3500 to 4500 K) at 76 to 99 K/ps, with its pressure corrected to DFT's, to 45% of their starting temperature, and then to 300 K in a few ps. VASP, in r²SCAN+rVV10 without spin, then relaxed each glass's atoms and volume at 0 K. Springs kept the hot anions from pairing. So fast a quench leaves more disorder than a real glass has, and the composition may really crystallise or unmix.", "cell": "Number 2 of 6. One cell's values scatter about the glass's.", "atoms_in_the_cell": {"Bi": 23, "O": 67, "Ta": 7, "W": 5}, "structure": {"method": "A learned potential's quench, last relaxed in r²SCAN+rVV10 by our DFT code.", "cubic_cell_side_angstrom": 11.713, "positions_angstrom": {"Bi": [[6.72, 9.53, 8.01], [6.31, 6.19, 8.26], [6.52, 0.77, 5.72], [2.89, 10.78, 1.2], [6.77, 3.64, 10.98], [1.54, 1.07, 10.26], [4.18, 3.9, 5.77], [11.04, 11.65, 1.61], [2.23, 7.33, 7.34], [9.95, 7.14, 8.53], [7.13, 7.7, 2.92], [4.99, 0.41, 9.92], [3.79, 5.8, 1.4], [5.58, 8.53, 11.5], [6.92, 11.2, 1.79], [10.14, 3.23, 2.8], [1.06, 9.47, 4.15], [2.88, 9.09, 9.88], [10.83, 0.8, 5.16], [2.82, 0.39, 6.69], [11.58, 8.24, 0.42], [8.64, 0.75, 8.57], [0.77, 3.6, 6.74]], "O": [[1.72, 5.95, 5.88], [0.3, 2.04, 2.0], [10.79, 10.56, 4.18], [0.16, 7.85, 7.86], [11.27, 5.52, 4.26], [11.34, 5.35, 9.33], [10.99, 10.32, 6.76], [3.59, 9.73, 3.35], [7.47, 8.24, 9.66], [5.38, 10.6, 0.49], [9.68, 1.27, 3.32], [9.05, 4.28, 11.29], [5.09, 10.06, 9.29], [8.14, 2.35, 9.88], [4.88, 5.76, 10.01], [10.13, 9.97, 0.29], [1.9, 9.96, 7.93], [3.0, 11.09, 10.59], [1.04, 1.53, 6.9], [5.02, 4.07, 1.37], [7.57, 8.95, 0.61], [5.36, 10.53, 5.72], [0.02, 11.64, 9.25], [1.29, 7.4, 3.23], [9.71, 4.82, 6.73], [2.49, 3.8, 10.48], [8.07, 10.94, 10.1], [4.5, 5.36, 7.52], [5.47, 7.9, 7.56], [8.42, 3.58, 4.16], [3.76, 1.47, 0.2], [0.04, 3.56, 11.21], [4.5, 1.78, 6.02], [5.15, 3.11, 9.51], [1.27, 4.38, 2.65], [3.34, 0.93, 8.62], [1.0, 0.01, 0.29], [8.39, 11.03, 5.85], [3.51, 5.71, 3.5], [8.84, 8.65, 4.03], [8.62, 6.12, 4.57], [6.58, 0.53, 7.85], [1.08, 6.2, 11.7], [0.75, 9.08, 10.27], [5.63, 7.65, 4.52], [3.29, 2.34, 2.83], [2.87, 3.59, 7.56], [5.4, 7.14, 1.49], [3.16, 8.81, 0.34], [10.55, 2.56, 8.98], [0.87, 9.96, 2.12], [10.0, 1.49, 0.0], [6.78, 4.79, 6.32], [8.26, 2.41, 6.62], [11.08, 8.11, 5.06], [9.91, 7.59, 10.85], [10.07, 7.08, 2.25], [6.46, 1.99, 0.5], [11.43, 2.94, 4.53], [1.22, 0.74, 4.23], [6.29, 9.69, 3.17], [2.11, 3.61, 4.99], [9.96, 9.36, 9.08], [3.33, 8.62, 5.67], [5.52, 0.82, 2.7], [2.18, 5.81, 9.12], [8.85, 8.33, 6.84]], "Ta": [[1.64, 5.73, 3.94], [3.82, 4.39, 9.16], [4.77, 2.15, 1.55], [0.03, 9.95, 8.49], [9.52, 9.56, 5.59], [1.49, 2.45, 3.38], [8.8, 9.29, 10.79]], "W": [[0.99, 5.03, 10.41], [4.68, 9.19, 4.65], [8.36, 4.07, 5.89], [10.04, 2.91, 10.66], [10.12, 6.89, 4.0]]}}, "density": {"method": "The volume that VASP's r²SCAN+rVV10 gave after the learned potential's quench.", "known_error": "It was 4% from the measured density (root mean square) in 45 oxide glasses and dense films.", "g_per_cm3": 8.33}, "thermal_conductivity": {"method": "Calculated by the harmonic theory of Allen and Feldman, in r²SCAN+rVV10 without spin, by our plane-wave PAW DFT code. That relaxed the cell's atoms again at its volume, to 0.003 eV/Å, and found its force constants by perturbation theory, at 500 eV and Γ. They were interpolated to 4×4×4 wavevectors, with the long-ranged forces of the Born charges. A mode's diffusivity sums its couplings to the others by the heat flux, and we gave that sum's delta function a Gaussian's standard deviation of 0.88 meV, which is four spacings of the lower half of the modes. The modes have Bose–Einstein statistics, and the structure is frozen at every temperature. Anharmonicity, the long free paths of sound waves, any electrons' heat and a film's interfaces are left out.", "known_error": "It usually reads low, and it failed its check on films. For about 55 bulk oxide glasses at room temperature, it gave a median 0.8 of the measured value, and 0.65 to 1.1 for eight in ten. About a quarter of those were measured as diffusivities, which we multiplied by our own heat capacities. For 19 oxide and nitride films the median was 0.8 too, but that range was 0.5 to 1.6, and it predicted the changes between one laboratory's films no better than assuming none. In–Zn and In–Ga–Zn oxides read 0.45 to 0.75, and no oxide of Hf or Zr could be checked. Other temperatures are nearly unchecked, and the cold values can be much lower still, as Si₃N₄'s was at 100 K.", "at_300_k_w_per_m_k": 0.498, "along_x_y_and_z_at_300_k_w_per_m_k": [0.559, 0.484, 0.451], "by_temperature_w_per_m_k": {"100 K": 0.275, "150 K": 0.359, "200 K": 0.422, "250 K": 0.466, "300 K": 0.498, "400 K": 0.538, "500 K": 0.56, "600 K": 0.574}}, "dielectric_response": {"method": "Perturbation theory in r²SCAN+rVV10 by our DFT code, on a shifted 2×2×2 mesh, with the ions' part from the harmonic modes at Γ. One soft mode can dominate that part in a cell.", "known_error": "These weren't themselves checked against measurements. In 356 oxide cells both constants were a median 2% above those of a method in VASP, whose static constant erred by about 25% against measured oxides. That one was 1.6 to 1.8 times too high for five of nine films with much La or Zr, and only 0.4 to 0.6 of the four highest measured constants, those of Nb₂O₅, SrTa₂O₆, LaLuO₃ and a bismuth borate.", "electronic_dielectric_constant": 4.86, "static_dielectric_constant": 27.7, "mean_born_charges_e": {"Bi": 4.18, "O": -2.48, "Ta": 6.09, "W": 5.43}}, "run_times": ["r²SCAN+rVV10 relaxation, perturbation theory with a field and Allen–Feldman sums in our DFT code (102 atoms): 883 s on 16 vCPUs (AMD EPYC)."]}